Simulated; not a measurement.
{"formula": "PdPtAu2", "space_group": "R3m", "property": "orbital make-up of the electronic states", "method": {"name": "r²SCAN, with Löwdin's projections of the states", "program": "our DFT code", "known_error": "In our tests on 61 crystals, our DFT code and VASP agreed within 0.05 eV on a centre and 1 point on a share nine times in ten, but another choice of orbitals often changes a share by 10 to 60% of itself, and typically moves a centre by 0.1 eV, or by 0.3 for an early metal's d and 0.7 for a metal's p."}, "notes": ["Our DFT code projects the states on free atoms' orbitals, made orthogonal by Löwdin's method, and our own script averages over energy, so counts and shares are approximate.", "A shell's centre is the mean energy of the middle 80% of its filled states, over all its element's atoms, and its marks are the means around their 10% and 90% points. Its count includes its share of the bonds, so a formally empty shell has one too.", "Energies are from the Fermi level, and states are counted down to −12 eV. A shell may have gaps between its marks, so its centre is a mean and needn't be a level. Weight in a distant band can pull a mark far out, and the centre too.", "Densities of states are of both spins, and are converged to about 5%, except beside narrow peaks and in dips. Those at the Fermi level are averaged over about 0.1 eV, so beside a steep edge they take in its tail.", "The rest of the states lies in shells that aren't named, such as most elements' outer s, or in no orbital, as between the atoms. Most metals' empty p shells aren't projected on, so their neighbours' counts and shares take in part of that weight.", "These states are calculated without spin–orbit coupling, which would split Au 5d and Pt 5d."], "values": {"filled_shells": {"Pd 4d": {"electrons_per_atom": 9.4, "centre_eV": -2.13, "lower_mark_eV": -4.6, "upper_mark_eV": -0.5}, "Pt 5d": {"electrons_per_atom": 9.0, "centre_eV": -2.65, "lower_mark_eV": -5.5, "upper_mark_eV": -0.6}, "Au 5d": {"electrons_per_atom": 9.7, "centre_eV": -4.08, "lower_mark_eV": -6.1, "upper_mark_eV": -1.4}}, "states_at_the_fermi_level_per_eV_per_atom": 0.51, "mean_states_per_eV_per_atom_in_ranges_from_the_fermi_level": {"−1.5 to 0 eV": 1.5, "−0.3 to 0 eV": 0.68, "0 to 0.3 eV": 0.41, "0 to 1.5 eV": 0.33}, "shares_at_the_fermi_level_percent": {"Pd 4d": 41, "Pt 5d": 32, "Au 5d": 9, "the rest": 18}, "states_at_the_fermi_level_per_eV_per_atom_of_its_element": {"Pd 4d": 0.84, "Pt 5d": 0.65, "Au 5d": 0.087}}, "structure": {"cell": {"a": 2.822, "c": 28.309}, "sites": [["Pd", "3a", 0, 0, 0], ["Pt", "3a", 0, 0, 0.1672], ["Au", "3a", 0, 0, 0.4156], ["Au", "3a", 0, 0, 0.585]], "relaxed_in": "r²SCAN", "starting_structure": "a calculated one from the Alexandria database"}, "ground_state": {"method": "r²SCAN", "program": "our DFT code", "energy_above_hull_meV_per_atom": 66, "magnetic_order": "none"}, "notes_on_the_results": {"notes": ["Within 1.5 eV of the Fermi level the density of states, per eV and atom and averaged over about 0.1 eV, is highest (2.06) at −0.60 eV. Within 1.5 eV of the Fermi level it is lowest (0.28) at the upper end of that range."]}, "run_times": {"this_property": ["Our DFT code, r²SCAN single point with density of states (4 atoms, 14×14×14 k-mesh, 27×27×27 k-mesh for the density of states): 23 s on 16 vCPUs (AMD EPYC)."]}}